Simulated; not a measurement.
{"formula": "Ti2AuSn", "space_group": "I4/mmm", "property": "relaxed structure and formation energy", "method": {"name": "r²SCAN", "program": "our DFT code", "known_error": "On alloys and other crystals with few anions or none in our tests, it missed measured formation enthalpies by 0.05 eV per atom and volumes by 1.5% on average. Its competing phases and elements may have used any of our builds. Put on one zero, their energies agreed within 0.13 meV per atom in nine of ten, but about one magnetic run in fifty ended in another state."}, "notes": ["A learned potential took the relaxation's first steps, and DFT finished it. No distortion of lower symmetry was looked for, except any that an order of spins or orbitals brings, so the crystal may be unstable against one.", "The values with spin–orbit coupling rest on a further run, with no atom moved and the spins started along c. All the others leave it out. In our tests on six compounds, our DFT code and VASP differed by 0.01 eV per atom on average in the coupling's effect on the formation energy.", "The hull is built from a list of measured and predicted phases of these elements, in the same method. Most of those were relaxed by a learned potential and then loosely by DFT, which in a few left the potential's cell as it was.", "In our tests the cohesive energies of 22 transition metals missed by 0.4 eV per atom on average, and a compound carries its elements' errors in proportion.", "The states at the Fermi level are averaged over about 0.1 eV.", "The formation energy is relative to ω-Ti (lower in r²SCAN than its usual form), fcc Au and grey Sn.", "Our list of phases has no other structure of this formula, so none was compared.", "r²SCAN puts grey tin, the reference for Sn, about 0.1 eV per atom too far below white tin, the metal (against the real difference in Mehl et al., arXiv:2010.07168). So a metal's formation energy can be about 0.1 eV too high for each Sn atom, as our fit to measured intermetallics also finds, with a wide scatter. That changes its energy above the hull only where elemental Sn is a competing phase.", "r²SCAN can give a metal moments that are too large, or that the real one lacks, and can choose the wrong order."], "structure": {"cell": {"a": 4.112, "c": 8.497}, "sites": [["Ti", "4d", 0, 0.5, 0.25], ["Au", "2a", 0, 0, 0], ["Sn", "2b", 0, 0, 0.5]], "relaxed_in": "r²SCAN", "before_relaxation": {"source": "a calculated one from the Alexandria database", "space_group": "I4/mmm", "cell": {"a": 4.148, "c": 8.343}, "sites": [["Ti", "4d", 0, 0.5, 0.25], ["Au", "2a", 0, 0, 0], ["Sn", "2b", 0, 0, 0.5]]}}, "values": {"formation_energy_eV_per_atom": -0.464, "energy_above_hull_meV_per_atom": 0, "cohesive_energy_eV_per_atom": 4.48, "band_gap_eV": 0.0, "states_at_fermi_level_per_eV_per_atom": 0.24, "unenhanced_sommerfeld_coefficient_mJ_per_K2_per_mol_of_atoms": 0.58, "density_g_per_cm3": 9.51, "volume_Å3_per_atom": 17.96, "magnetic_order": "antiferromagnetic", "kind_of_order_is_decided_in_this_method": true, "net_moment_μB_per_formula_unit": 0.0, "formation_energy_with_spin_orbit_eV_per_atom": -0.482, "band_gap_with_spin_orbit_eV": 0.0, "states_at_fermi_level_with_spin_orbit_per_eV_per_atom": 0.25, "dimensions_of_bonding": 3, "is_polar": false, "nearest_neighbours_Å": {"Au–Sn": 2.91, "Ti–Ti": 2.91}, "neighbours": {"Ti": "4 Ti at 2.91 Å, 4 Au at 2.96 Å and 4 Sn at 2.96 Å [cuboctahedron]", "Au": "4 Sn at 2.91 Å and 8 Ti at 2.96 Å [cuboctahedron]", "Sn": "4 Au at 2.91 Å and 8 Ti at 2.96 Å [cuboctahedron]"}, "lowest_mixture_of_other_formulas": [{"formula": "Ti6Sn5", "space_group": "P6_3/mmc", "share_of_atoms": 0.55, "formation_energy_eV_per_atom": -0.397, "structure_is_from": "the Materials Project"}, {"formula": "TiAu", "space_group": "Pmma", "share_of_atoms": 0.3, "formation_energy_eV_per_atom": -0.478, "structure_is_from": "the Materials Project"}, {"formula": "TiAu2", "space_group": "Cmcm", "share_of_atoms": 0.15, "formation_energy_eV_per_atom": -0.489, "structure_is_from": "our own calculations"}], "energy_above_that_mixture_meV_per_atom": -29}, "notes_on_the_results": {"notes": ["Its electrons could fill whole bands, but these overlap the next by at least 1.66 eV."]}, "run_times": {"relaxation_and_ground_state": ["The learned potential PET-MAD, first guess at the structure, which DFT may not use (4 atoms): 14 s on 4 vCPUs (AMD EPYC).", "Our DFT code, r²SCAN single point, 10 runs: from 6 s (4 atoms, 432 k-points, light settings) to 32 s (8 atoms, 576 k-points, spin-polarised) on 4 vCPUs (AMD EPYC), summing to 2.2 min.", "Our DFT code, r²SCAN single point, 2 runs (8 atoms, 300 k-points, spin-polarised, light settings): 9 to 10 s each on 16 vCPUs (AMD EPYC).", "Our DFT code, r²SCAN relaxation (4 atoms, 600 k-points, spin-polarised, 5 steps): 18 s on 4 vCPUs (AMD EPYC).", "Our DFT code, r²SCAN relaxation, 3 runs (spin-polarised): from 12 s (8 atoms, 294 k-points, 4 steps) to 20 s (8 atoms, 300 k-points, 6 steps) on 16 vCPUs (AMD EPYC), summing to 49 s.", "Our DFT code, r²SCAN single point with band energies (8 atoms, 576 k-points, bands at 160 k-points, spin-polarised): 20 s on 16 vCPUs (AMD EPYC).", "Our DFT code, r²SCAN single point with density of states (8 atoms, 128 k-points, 1,024-point k-mesh for the density of states, spin-polarised): 14 s on 16 vCPUs (AMD EPYC).", "Our DFT code, r²SCAN+SOC single point with density of states (8 atoms, 128 k-points, 1,024-point k-mesh for the density of states): 25 s on 16 vCPUs (AMD EPYC).", "Together these used 45 vCPU-minutes."]}}